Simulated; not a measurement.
{"formula": "VMn2Co5", "space_group": "I4/mmm", "property": "orbital make-up of the electronic states", "method": {"name": "r²SCAN, with Löwdin's projections of the states", "program": "our DFT code", "known_error": "In our tests on 61 crystals, our DFT code and VASP agreed within 0.05 eV on a centre and 1 point on a share nine times in ten, but another choice of orbitals often changes a share by 10 to 60% of itself, and typically moves a centre by 0.1 eV, or by 0.3 for an early metal's d and 0.7 for a metal's p."}, "notes": ["Our DFT code projects the states on free atoms' orbitals, made orthogonal by Löwdin's method, and our own script averages over energy, so counts and shares are approximate.", "A shell's centre is the mean energy of the middle 80% of its filled states, over all its element's atoms, and its marks are the means around their 10% and 90% points. Its count includes its share of the bonds, so a formally empty shell has one too.", "Energies are from the Fermi level, and states are counted down to −12 eV, or −17 for V 3d. A shell may have gaps between its marks, so its centre is a mean and needn't be a level. Weight in a distant band can pull a mark far out, and the centre too.", "Densities of states are of both spins, and are converged to about 5%, except beside narrow peaks and in dips. Those at the Fermi level are averaged over about 0.1 eV, so beside a steep edge they take in its tail.", "The rest of the states lies in shells that aren't named, such as most elements' outer s, or in no orbital, as between the atoms. Most metals' empty p shells aren't projected on, so their neighbours' counts and shares take in part of that weight.", "The remaining notes are on the crystal's structure and ground state.", "r²SCAN puts the magnetic metals Cr, Fe and Co too low in energy beside many of their compounds, so one that has been made can seem unstable, most of all where that element is among its competing phases.", "r²SCAN can give a metal moments that are too large, or that the real one lacks, and can choose the wrong order."], "values": {"filled_shells": {"V 3d": {"electrons_per_atom": 4.0, "centre_eV": -2.53, "lower_mark_eV": -4.7, "upper_mark_eV": -0.4}, "Mn 3d": {"electrons_per_atom": 5.7, "centre_eV": -2.42, "lower_mark_eV": -4.5, "upper_mark_eV": -1.1}, "Co 3d": {"electrons_per_atom": 7.7, "centre_eV": -2.85, "lower_mark_eV": -4.9, "upper_mark_eV": -1.2}}, "states_at_the_fermi_level_per_eV_per_atom": 0.62, "mean_states_per_eV_per_atom_in_ranges_from_the_fermi_level": {"−1.5 to 0 eV": 0.99, "−0.3 to 0 eV": 0.56, "0 to 0.3 eV": 0.88, "0 to 1.5 eV": 0.95}, "shares_at_the_fermi_level_percent": {"Co 3d": 44, "V 3d": 26, "Mn 3d": 11, "the rest": 19}, "states_at_the_fermi_level_per_eV_per_atom_of_its_element": {"V 3d": 1.28, "Mn 3d": 0.28, "Co 3d": 0.44}}, "structure": {"cell": {"a": 4.049, "c": 11.524}, "sites": [["V", "2a", 0, 0, 0], ["Mn", "4e", 0, 0, 0.2508], ["Co", "2b", 0, 0, 0.5], ["Co", "8g", 0, 0.5, 0.1192]], "relaxed_in": "r²SCAN", "starting_structure": "a calculated one from the Alexandria database"}, "ground_state": {"method": "r²SCAN", "program": "our DFT code", "energy_above_hull_meV_per_atom": 39, "magnetic_order": "ferrimagnetic"}, "notes_on_the_results": {"notes": ["Within 1.5 eV of the Fermi level the density of states, per eV and atom and averaged over about 0.1 eV, is highest (2.13) at −1.45 eV. Within 1.5 eV of the Fermi level it is lowest (0.27) at −0.55 eV."]}, "run_times": {"this_property": ["Our DFT code, r²SCAN single point with density of states (8 atoms, 9×9×9 k-mesh, 17×17×17 k-mesh for the density of states, spin-polarised): 58 s on 16 vCPUs (Intel Xeon)."]}}